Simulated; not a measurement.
{"property": "core-level binding energies and their shifts (XPS)", "surface": "amorphous Al₂O₃ with 7.2 OH per nm²", "species": "AlMe2(OiPr) (isopropoxodimethylaluminium), adsorbed whole. Its O is bonded to 1 Al of the surface; its Al is bonded to 1 O of the surface. Within the slab 1 Al–O bond opened and 1 Al–O bond formed.", "structure_from": "r²SCAN+rVV10 in our DFT code relaxed it, after a search with a learned potential. It's the lowest structure found in which the adsorbate stays whole, and its reactions, which may lead lower, weren't searched for. In that functional it lies at -2.58 eV from the clean slab and the free adsorbate.", "series": ["Core levels after adsorption of compounds of Al on amorphous Al₂O₃ with 7.2 OH per nm², changing the ligands", "Core levels after adsorption of AlMe2(OiPr) on hydroxylated amorphous oxides, changing the oxide"], "slab": "The slab was cut from a glass that the learned potential PET-MAD-S 1.6 quenched from the melt, and that r²SCAN+rVV10 relaxed to zero stress. Its lower part is held, and carries three split water molecules. That potential placed the water, and annealed the slab, and r²SCAN+rVV10 then chose among several forms. Here its cell has 37 Al, 62 O, 27 H and 5 C in all, on 1.11 nm², which makes 0.90 of the added species per nm². This is one patch of 1.1 nm² of one glass, whose sites differ from each other and from other patches'. The clean face is metastable, as a rearranged form of a slab of 111 atoms lies about 1.0 eV lower in r²SCAN+rVV10.", "definition": "A binding energy is the energy that takes one electron out of that atom's core shell, with the other electrons relaxed and the nuclei held, as in the main line of an X-ray photoelectron spectrum (XPS). It counts from the clean face's vacuum level, with the substrate's own lines held where they are on the clean face, as spectra are aligned in practice. A measured spectrum counts from the sample's Fermi level, and so lies several eV lower, so it's the distances between the lines here, the substrate's included, that compare with one. A shift is this line less the other, so that a positive one is a higher binding energy. Its initial-state part is the change in the depth of the shell's Kohn–Sham level without a hole, and its final-state part is the rest, which is negative where the hole is better screened. Satellites, multiplets and vibrations are left out.", "method": "Plane-wave PAW DFT in VASP 6.6.1, in r²SCAN, HSE06 and PBEsol, all on that one structure, with a cutoff of 450 eV, real-space projectors, Gaussian smearing of 0.05 eV, the Γ point, and the Coulomb kernel cut off across the vacuum. The PAW files are Al_GW, O, H and C. Each energy is the difference of two self-consistent total energies, with and without the hole (ΔSCF). The hole is spherical and has no spin, and the rest of the core is frozen. The runs have no spin. The electron leaves the slab. Our own classical correction turns the thin slab, with a hole in every cell, into a thick solid with one hole. It treats the hole as a charge in a layered dielectric (after Komsa and Pasquarello, Phys. Rev. Lett. 110, 095505, 2013), whose permittivity is the slab's own answer to a field in r²SCAN. With a hole the bands' fillings are held, with few or no empty bands, so VASP's warnings of too few bands and of their order are expected. The energy is minimised until a step gains under 3 meV, or for at most 16 steps (twice, if those still gain over 30), in PBEsol from the ground state's orbitals, and then in each other functional from the last one's. That aims at the state which grows out of the ground state, though where the hole pulls an empty level down, electrons can drift into it. Charges are Bader's, from critic2, and count the hole's own. They're only a rough guide to a shift, since a hole makes its atom's basin swell, and the border between two atoms of one element moves easily. So a species' gain of Bader electrons overstates what the hole draws from the slab, most of all where its atom is bonded to the surface. A bond here is a distance within about 0.4 Å of the sum of two covalent radii.", "scale": "The calculation gives only differences, so each functional is made to match one measured line of each element, which no shift depends on: Al 2p3/2 at 72.7 eV from the Fermi level in aluminium (as given by Preobrajenski et al., 2021), with HSE06 made to match r²SCAN on AlCl3 gas instead; O 1s at 539.9 eV in H2O gas (as given by Ozaki et al., 2016); C 1s at 290.84 eV in CH4 gas (as given by Wang and Chong, 2025). ", "known_errors": "Our lab check was on OH, water and small molecules on oxides, half of them on TiO₂. r²SCAN missed 14 measured shifts between two lines of one element in one sample by 0.30 eV on average, or 11% of their mean size (HSE06 by 0.31 eV and PBEsol by 0.29 eV), and by 1.1 at most, and had the right sign in 14 of the 14 of 0.2 eV or more. It missed 4 distances between lines of unlike elements by 0.34 eV on average, or 0.16% (HSE06 by 0.26 eV and PBEsol by 0.53 eV), and by 0.5 at most. That met our own marks. It had no case like this one, with such a species on this sort of substrate, so these values' errors may be larger. The scale of Al is set in a metallic crystal, and carries over to other materials less well. On such scales r²SCAN's binding energies of gases were off from measurements by -0.1 to +0.1 eV for Sn, -1.2 to -0.3 eV for Ti, -1.1 to -0.3 eV for Cr, +0.3 to +0.4 eV for Fe and +0.2 to +0.9 eV for Co (at most 0.3%), and no other element was tested. A distance between such a line and another element's has that error too, and shifts between like compounds should be surer. On the molecules by which we chose the PAW files, r²SCAN's shifts differed on average from those of all-electron PySCF, whose whole core relaxes, by 0.15 eV for Al (6%; 6 molecules; 0.09 eV in the final-state part alone), 0.03 eV for O (2%; 8 molecules; 0.05 eV in the final-state part alone) and 0.05 eV for C (1%; 10 molecules; 0.03 eV in the final-state part alone). In tests on a few insulators and semiconductors, a line moved by 0.03 eV on average and 0.16 at most with the holes twice as far apart, at the same coverage (21 holes, in PBEsol); by 0.03 eV on average and 0.10 at most with a thicker slab (9 holes, in PBEsol); by 0.01 eV on average and 0.08 at most with a finer k-mesh (15 holes, in PBEsol); by 0.03 eV on average and 0.13 at most with a cutoff of 600 eV and exact projectors (9 holes, in r²SCAN). Between our thin slabs of one compound, the distance of the substrate's own lines from each other varies by up to about 0.4 eV (0.7 in SrTiO₃). No shift of a surface species from a free molecule was checked against measurements, and such a one also has the error of the face's vacuum level. The lines are for this coverage, and include the field of the species in the other cells. In three PBEsol tests outside metals, a quarter of the coverage moved a line by 0.14 to 0.37 eV, or 14 to 27% of the species' change to the vacuum level. A line also depends on its structure: bonds 0.02 Å shorter moved one molecule's Hf 4f by 0.22 eV.", "substrate": {"about": "Its own lines are of a hole on one atom near the clean slab's middle, which is only 5 Å under its outermost atoms, moved by their initial-state shifts to the mean of that element's atoms there.", "binding_energy_eV": {"Al 2p3/2": {"r²SCAN": 79.2, "HSE06": 79.16, "PBEsol": 78.93}, "O 1s": {"r²SCAN": 536.03, "HSE06": 535.99, "PBEsol": 536.04}}, "standard_deviation_of_those_atoms'_levels_in_r²SCAN_eV": {"Al": 0.38, "O": 0.44}, "electronic_permittivity_in_the_slab's_middle_in_r²SCAN": 2.8, "change_of_the_vacuum_level_from_the_clean_face's_in_r²SCAN_eV": -0.13}, "lines": [{"line": "Al 2p3/2", "atom": "Al1", "which_is": "Al in AlMe2(OiPr), bonded to O and 2 C, and to O of the surface", "atoms_like_it_with_itself": 1, "bond_lengths_ang": {"O": [1.89], "C": [1.96, 1.98], "surface O": [1.9]}, "height_over_the_clean_face's_outermost_heavy_atom_ang": 0.9, "binding_energy_eV": {"r²SCAN": 78.61, "HSE06": 78.58, "PBEsol": 78.44}, "shifts": [{"from": "the substrate's own line", "eV": {"r²SCAN": -0.59, "HSE06": -0.58, "PBEsol": -0.49}, "initial-state_part_in_r²SCAN_eV": -0.76, "final-state_part_in_r²SCAN_eV": 0.17}, {"from": "free AlMe2(OiPr)'s Al bonded to O and 2 C", "eV": {"r²SCAN": -0.83, "HSE06": -0.85, "PBEsol": -0.93}, "initial-state_part_in_r²SCAN_eV": 0.03, "final-state_part_in_r²SCAN_eV": -0.86}], "in_r²SCAN": {"bader_charge_without_and_with_the_hole_e": [2.37, 2.56], "species'_gain_of_bader_electrons_with_the_hole": 0.17, "correction_for_the_hole's_images_already_included_eV": 3.15}}, {"line": "O 1s", "atom": "O2", "which_is": "O in AlMe2(OiPr), bonded to C and Al, and to Al of the surface", "atoms_like_it_with_itself": 1, "bond_lengths_ang": {"C": [1.46], "Al": [1.89], "surface Al": [1.88]}, "height_over_the_clean_face's_outermost_heavy_atom_ang": 0.1, "binding_energy_eV": {"r²SCAN": 537.11, "HSE06": 537.1, "PBEsol": 537.15}, "shifts": [{"from": "the substrate's own line", "eV": {"r²SCAN": 1.08, "HSE06": 1.11, "PBEsol": 1.1}, "initial-state_part_in_r²SCAN_eV": 0.89, "final-state_part_in_r²SCAN_eV": 0.19}, {"from": "free AlMe2(OiPr)'s O bonded to C and Al", "eV": {"r²SCAN": 0.31, "HSE06": 0.36, "PBEsol": 0.23}, "initial-state_part_in_r²SCAN_eV": 1.19, "final-state_part_in_r²SCAN_eV": -0.88}], "in_r²SCAN": {"bader_charge_without_and_with_the_hole_e": [-1.43, -0.83], "species'_gain_of_bader_electrons_with_the_hole": 0.12, "correction_for_the_hole's_images_already_included_eV": 3.06}}, {"line": "C 1s", "atom": "C3", "which_is": "C in AlMe2(OiPr), bonded to 3 H and Al", "atoms_like_it_with_itself": 2, "bond_lengths_ang": {"H": [1.09, 1.09, 1.1], "Al": [1.96]}, "height_over_the_clean_face's_outermost_heavy_atom_ang": 0.9, "binding_energy_eV": {"r²SCAN": 288.14, "HSE06": 288.19, "PBEsol": 288.18}, "shifts": [{"from": "free AlMe2(OiPr)'s C bonded to 3 H and Al", "eV": {"r²SCAN": -1.44, "HSE06": -1.43, "PBEsol": -1.5}, "initial-state_part_in_r²SCAN_eV": -0.55, "final-state_part_in_r²SCAN_eV": -0.89}], "in_r²SCAN": {"bader_charge_without_and_with_the_hole_e": [-0.71, -1.33], "species'_gain_of_bader_electrons_with_the_hole": 0.08, "range_of_the_like_atoms'_initial-state_shifts_from_this_one_eV": [0.0, 0.25], "correction_for_the_hole's_images_already_included_eV": 3.13}}, {"line": "C 1s", "atom": "C4", "which_is": "C in AlMe2(OiPr), bonded to H, O and 2 C", "atoms_like_it_with_itself": 1, "bond_lengths_ang": {"H": [1.09], "O": [1.46], "C": [1.52, 1.52]}, "height_over_the_clean_face's_outermost_heavy_atom_ang": 1.0, "binding_energy_eV": {"r²SCAN": 291.64, "HSE06": 291.72, "PBEsol": 291.6}, "shifts": [{"from": "free AlMe2(OiPr)'s C bonded to H, O and 2 C", "eV": {"r²SCAN": -0.26, "HSE06": -0.22, "PBEsol": -0.34}, "initial-state_part_in_r²SCAN_eV": 0.58, "final-state_part_in_r²SCAN_eV": -0.84}], "in_r²SCAN": {"bader_charge_without_and_with_the_hole_e": [0.5, -0.58], "species'_gain_of_bader_electrons_with_the_hole": 0.1, "correction_for_the_hole's_images_already_included_eV": 3.13}}, {"line": "C 1s", "atom": "C5", "which_is": "C in AlMe2(OiPr), bonded to 3 H and C", "atoms_like_it_with_itself": 2, "bond_lengths_ang": {"H": [1.09, 1.09, 1.09], "C": [1.52]}, "height_over_the_clean_face's_outermost_heavy_atom_ang": 0.6, "binding_energy_eV": {"r²SCAN": 289.87, "HSE06": 289.91, "PBEsol": 289.81}, "shifts": [{"from": "free AlMe2(OiPr)'s C bonded to 3 H and C", "eV": {"r²SCAN": -0.42, "HSE06": -0.39, "PBEsol": -0.51}, "initial-state_part_in_r²SCAN_eV": 0.46, "final-state_part_in_r²SCAN_eV": -0.88}], "in_r²SCAN": {"bader_charge_without_and_with_the_hole_e": [0.02, -1.1], "species'_gain_of_bader_electrons_with_the_hole": 0.07, "range_of_the_like_atoms'_initial-state_shifts_from_this_one_eV": [0.0, 0.07], "correction_for_the_hole's_images_already_included_eV": 3.09}}, {"line": "Al 2p3/2", "atom": "Al6", "which_is": "surface Al bonded to 4 O, and to O of the species", "atoms_like_it_with_itself": 1, "bond_lengths_ang": {"O": [1.81, 1.87, 1.9, 1.96], "species O": [1.88]}, "height_over_the_clean_face's_outermost_heavy_atom_ang": -1.7, "binding_energy_eV": {"r²SCAN": 79.78, "HSE06": 79.76, "PBEsol": 79.49}, "shifts": [{"from": "the substrate's own line", "eV": {"r²SCAN": 0.58, "HSE06": 0.61, "PBEsol": 0.55}, "initial-state_part_in_r²SCAN_eV": 0.48, "final-state_part_in_r²SCAN_eV": 0.1}], "in_r²SCAN": {"bader_charge_without_and_with_the_hole_e": [2.52, 2.96], "correction_for_the_hole's_images_already_included_eV": 2.85}}, {"line": "O 1s", "atom": "O7", "which_is": "surface O bonded to H and Al, and to Al of the species", "atoms_like_it_with_itself": 1, "bond_lengths_ang": {"H": [0.96], "Al": [1.8], "species Al": [1.9]}, "height_over_the_clean_face's_outermost_heavy_atom_ang": 0.0, "binding_energy_eV": {"r²SCAN": 538.3, "HSE06": 538.27, "PBEsol": 538.2}, "shifts": [{"from": "the substrate's own line", "eV": {"r²SCAN": 2.27, "HSE06": 2.28, "PBEsol": 2.16}, "initial-state_part_in_r²SCAN_eV": 1.36, "final-state_part_in_r²SCAN_eV": 0.91}], "in_r²SCAN": {"bader_charge_without_and_with_the_hole_e": [-1.48, null], "correction_for_the_hole's_images_already_included_eV": 3.04}}, {"line": "O 1s", "atom": "O8", "which_is": "surface O bonded to 3 Al", "atoms_like_it_with_itself": 1, "bond_lengths_ang": {"Al": [1.76, 1.79, 2.14]}, "height_over_the_clean_face's_outermost_heavy_atom_ang": -3.3, "binding_energy_eV": {"r²SCAN": 536.83, "HSE06": 536.79, "PBEsol": 536.81}, "shifts": [{"from": "the substrate's own line", "eV": {"r²SCAN": 0.8, "HSE06": 0.8, "PBEsol": 0.77}, "initial-state_part_in_r²SCAN_eV": 0.86, "final-state_part_in_r²SCAN_eV": -0.06}], "in_r²SCAN": {"bader_charge_without_and_with_the_hole_e": [-1.67, -0.95], "correction_for_the_hole's_images_already_included_eV": 2.72}}, {"line": "Al 2p3/2", "atom": "Al9", "which_is": "surface Al bonded to 5 O", "atoms_like_it_with_itself": 1, "bond_lengths_ang": {"O": [1.75, 1.79, 1.83, 1.92, 2.14]}, "height_over_the_clean_face's_outermost_heavy_atom_ang": -1.9, "binding_energy_eV": {"r²SCAN": 79.85, "HSE06": 79.83, "PBEsol": 79.57}, "shifts": [{"from": "the substrate's own line", "eV": {"r²SCAN": 0.65, "HSE06": 0.67, "PBEsol": 0.64}, "initial-state_part_in_r²SCAN_eV": 0.37, "final-state_part_in_r²SCAN_eV": 0.28}], "in_r²SCAN": {"bader_charge_without_and_with_the_hole_e": [2.5, 2.95], "correction_for_the_hole's_images_already_included_eV": 2.81}}], "agreement_of_the_functionals": {"shifts_whose_sign_they_agree_on": 11, "shifts_whose_sign_they_disagree_on": 0, "their_mean_span": "0.08 eV, or 10% of the shifts' mean size"}, "clean_face's_top_atoms'_binding_energies_in_r²SCAN_eV": ["O bonded to H and 2 Al, 1.3 Å deep: 537.32", "O bonded to H and 2 Al, 2.4 Å deep: 537.54", "Al bonded to 5 O, 1.4 Å deep: 79.40", "Al bonded to 5 O, 3.2 Å deep: 79.84", "O bonded to H and Al, 0.0 Å deep: 536.31", "O bonded to H and Al, 0.5 Å deep: 537.19", "O bonded to H and 3 Al, 2.9 Å deep: 537.35", "Al bonded to 6 O, 2.8 Å deep: 79.67", "O bonded to 3 Al, 2.8 Å deep: 535.97", "O bonded to 3 Al, 2.8 Å deep: 536.76", "Al bonded to 4 O, 3.0 Å deep: 79.31", "O bonded to 2 Al, 2.5 Å deep: 535.84"], "structure": {"about": "In Å, with z along the outward normal. The atoms with lines are numbered, and the rest of the species and the slab's nearest atoms follow.", "cell_ang": [[10.363, 0.0, 0.0], [-0.074, 10.699, 0.0], [0.0, 0.0, 25.0]], "atoms": ["Al1 0.00 0.00 0.00", "O2 -1.55 0.74 -0.77", "C3 1.55 1.20 0.00", "C4 -2.54 1.27 0.15", "C5 -3.95 0.89 -0.26", "Al6 -1.43 1.18 -2.60", "O7 0.57 -1.60 -0.84", "O8 -0.16 -6.22 -4.14", "Al9 -0.78 -4.67 -2.80", "H 1.30 2.23 0.25", "H 2.04 1.21 -0.98", "H 2.29 0.86 0.73", "C -0.55 -0.77 1.74", "H -0.72 -0.02 2.52", "H 0.24 -1.42 2.12", "H -1.46 -1.38 1.69", "C -2.37 2.78 0.28", "H -4.64 1.10 0.55", "H -4.01 -0.17 -0.50", "H -4.28 1.46 -1.13", "H -2.33 0.81 1.12", "H -1.36 3.02 0.60", "H -2.58 3.27 -0.67", "H -3.07 3.17 1.03", "H 0.64 -2.32 -0.21", "O -0.36 -5.70 -1.44", "Al 1.17 -5.94 -5.25", "Al -1.88 -6.72 -4.28", "O 0.56 -3.56 -3.22", "Al 0.03 -1.96 -2.52", "O -0.32 -0.24 -2.83", "O -2.40 -5.23 -3.42", "O -0.07 2.43 -2.28", "O -2.95 0.23 -3.23", "O -1.45 -3.00 -2.14", "O -2.51 2.68 -3.25", "Al 1.09 -8.12 -3.73", "H -0.80 -5.56 -0.59", "O -0.25 -9.09 -4.70", "H -0.28 3.27 -1.83", "O -5.47 2.12 -3.31", "H -5.99 3.39 -0.88", "H -2.35 -2.73 -1.92", "O 2.02 -9.63 -3.65", "O 1.73 -7.62 -5.46", "Al -3.83 1.66 -3.83", "H 2.30 -6.85 -2.06", "O 2.38 -4.89 -4.65"]}, "run_times": ["the ground state of a slab in VASP, in PBEsol and then r²SCAN and then HSE06, with its answer to a field (131 atoms): 592 s on 16 vCPUs (Intel Xeon).", "a core hole of a slab in VASP, in PBEsol and then r²SCAN and then HSE06, 9 runs (131 atoms): 322 to 557 s each on 16 vCPUs (AMD EPYC, Intel Xeon)."]}